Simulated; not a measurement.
{"formula": "YScRh2Ga4", "space_group": "Amm2", "property": "optical response and colour of a metal", "method": {"name": "r²SCAN", "program": "dft", "known_error": "In our tests on 21 metals, its reflectance near 633 nm missed the measured one by 4 percentage points in the median, but by 19 to 28 in copper, TiN and AuAl₂, and in an earlier test by 38 in VN."}, "notes": ["The spectrum is that of independent particles, without local fields or spin–orbit coupling. The free electrons' damping isn't calculated, but taken as 0.1 eV. The transitions between bands are smeared by 0.1 eV, and their lifetimes, which would smooth peaks and dips, are left out.", "A reflectance is a flat surface's at normal incidence, and the colour is that of its mirror reflection in daylight. They and ε are means over polarisations. The film is free-standing and has that mean ε, and the sunlight is AM1.5G. The sphere is far smaller than the wavelength, and a value for a range is a mean over photon energy.", "The lowest plasmon is taken as the first energy at which ε₁ rises through zero with an ε₂ under 2, or under 5 if that zero is sharp. The strongest peak of energy loss can lie far higher. Over 8 eV ε₁ often grazes zero, so the plasmon can be many eV wide, and another zero could have counted. Its energy hasn't been tested against measurement."], "values": {"unscreened_plasma_energy_of_free_electrons_eV": 4.72, "least_unscreened_plasma_energy_over_polarisations_eV": 4.33, "polarisation_of_plasmon_and_onset": "along b", "lowest_plasmon_eV": 14.6, "interband_onset_eV": null, "reflectance_percent": {"450 nm": 47, "550 nm": 48, "633 nm": 56, "650 nm": 56}, "permittivity_at_633_nm": {"ε1": -3.3, "ε2": 16}, "interband_ε2": {"0.5 eV": 47, "0.75 eV": 41, "1 eV": 27, "1.25 eV": 17, "1.5 eV": 18, "2 eV": 15, "3 eV": 12, "5 eV": 8.9}, "plasmonic_quality_−ε1/ε2_at_633_nm": 0.21, "colour_CIELAB": {"L*": 76, "a*": 6, "b*": 3, "C*": 6}, "sunlight_absorbed_by_an_opaque_piece_percent": 42, "daylight_through_a_10_nm_film_percent": 32, "width_of_hyperbolic_range_eV": 0.0, "absorption_of_a_small_sphere_in_water_um2_per_um3": {"400 to 700 nm": 19, "700 to 1350 nm": 6.4}, "mean_interband_ε2_from_800_to_2500_nm": 28}, "structure": {"cell": {"a": 6.597, "b": 4.271, "c": 9.811}, "sites": [["Y", "2a", 0, 0, 0], ["Sc", "2b", 0.5, 0, 0.1629], ["Rh", "2a", 0, 0, 0.2837], ["Rh", "2b", 0.5, 0, 0.8786], ["Ga", "4c", 0.2017, 0, 0.713], ["Ga", "4c", 0.3079, 0, 0.4451]], "relaxed_in": "r²SCAN", "starting_structure": "a calculated one from the Open Quantum Materials Database"}, "ground_state": {"method": "r²SCAN", "program": "dft", "energy_above_hull_meV_per_atom": 45, "magnetic_order": "none"}, "notes_on_the_results": {"notes": ["The free electrons' plasma energy is 4.72 eV (4.3 along a, 5.3 along b and 4.5 along c). The plasmon is given for light polarised along b, where the crystal conducts best. That polarisation's ε₁ first rises through zero at 2.84 eV, but with an ε₂ of 8.2 that is too damped to count as a plasmon. The lowest zero that is sharp, or has little loss, is the plasmon at 14.60 eV.", "For light polarised along b, the ε₂ of the transitions between bands is already over 1 at 0.3 eV, the lowest energy that is looked at, so no onset is given. A clear window, in which it stays under 1 just above the plasmon, is looked for only where the plasmon lies under 5 eV.", "At 633 nm, by axis, ε is −5.0 + 16i along a, −7.5 + 13i along b and 2.6 + 18i along c. Depending on the polarisation, it reflects 57% along a, 61% along b and 50% along c, a contrast of 11 points.", "The absorption of a small sphere of it in water has no strong, clear peak between 0.5 and 5 eV, but rises to 53 μm² per μm³ by 5 eV. The sphere's plasmon needs ε₁ near −3.5 and a small ε₂.", "From 1.31 eV to 5.35 eV, ε₁ is negative for one polarisation and positive for another. But to count as hyperbolic it has to be larger in size than ε₂ in both, and no such range is 0.05 eV wide. Within that stretch it comes nearest at 3.43 eV, where ε is −1.7 + 11i along a, 2.6 + 7.6i along b and −3.4 + 9.8i along c."]}, "run_times": {"this_property": ["r²SCAN single point with independent-particle optics (8 atoms, 480 k-points, 240-point k-mesh for the optics, 118 bands, k·p interpolation between the k-points): 2.2 min on 4 vCPUs (Intel Xeon)."]}}